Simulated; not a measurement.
{"formula": "Sc4Mg5Hf", "space_group": "P4/mmm", "property": "Bader charges", "method": {"name": "r²SCAN, with Bader's analysis of the density", "program": "our DFT code", "known_error": "In our tests on over 100 crystals, our DFT code's and VASP's mean charges of an element differed by 0.01 e in the median, and by about 0.3 e at most, in perchlorates, where our DFT code's match a calculation with all the electrons."}, "notes": ["Sites are numbered by element in the order of the structure's list, and are given only where an element's atoms differ by 0.05 e or more.", "A Bader charge is not an oxidation state: in a salt it's usually smaller, and in an alloy it also counts how the atoms share the space.", "Our own script averages the atoms' charges, and gives any maximum of the density on a bond between two like atoms of a non-metal or metalloid to those atoms.", "Electrons between the atoms, as in an electride, count as an atom's unless the density has a maximum there.", "The values leave out spin–orbit coupling."], "caution": "The crystal's structure or ground state is in some doubt; see the notes after the results.", "structure": {"cell": {"a": 3.54, "c": 18.166}, "sites": [["Sc", "2g", 0, 0, 0.1016], ["Sc", "2g", 0, 0, 0.3064], ["Mg", "1c", 0.5, 0.5, 0], ["Mg", "2h", 0.5, 0.5, 0.2039], ["Mg", "2h", 0.5, 0.5, 0.4046], ["Hf", "1b", 0, 0, 0.5]], "relaxed_in": "r²SCAN", "starting_structure": "a calculated one from the Alexandria database"}, "values": {"mean_charges_e": {"Sc": 0.94, "Mg": -0.22, "Hf": -2.68}, "charges_of_unlike_sites_e": {"Sc1": 0.91, "Sc2": 0.97, "Mg1": -0.91, "Mg2": -0.97, "Mg3": 0.89}, "mean_basin_volumes_Å3": {"Sc": 17.9, "Mg": 21.7, "Hf": 47.6}}, "ground_state": {"method": "r²SCAN", "program": "our DFT code", "energy_above_hull_meV_per_atom": 47, "magnetic_order": "antiferromagnetic", "kind_of_order_is_decided_in_this_method": false}, "notes_on_the_results": {"notes": ["The remaining notes are on the crystal's structure and ground state.", "The magnetic order is undecided, since the lowest states are too close to rank with confidence. DFT often gives a metal weak moments that the real one lacks, so this one's may not be real."]}, "run_times": {"this_property": ["Our DFT code, r²SCAN single point with Bader charges (10 atoms, 392 k-points, spin-polarised): 55 s on 16 vCPUs (AMD EPYC)."]}}